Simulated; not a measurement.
{"formula": "Cu5Al", "space_group": "Amm2", "property": "orbital make-up of the electronic states", "method": {"name": "r²SCAN, with Löwdin's projections of the states", "program": "our DFT code", "known_error": "In our tests on 61 crystals, our DFT code and VASP agreed within 0.05 eV on a centre and 1 point on a share nine times in ten, but another choice of orbitals often changes a share by 10 to 60% of itself, and typically moves a centre by 0.1 eV, or by 0.3 for an early metal's d and 0.7 for a metal's p."}, "notes": ["Our DFT code projects the states on free atoms' orbitals, made orthogonal by Löwdin's method, and our own script averages over energy, so counts and shares are approximate.", "A shell's centre is the mean energy of the middle 80% of its filled states, over all its element's atoms, and its marks are the means around their 10% and 90% points. Its count includes its share of the bonds, so a formally empty shell has one too.", "Energies are from the Fermi level, and states are counted down to −12 eV, or −17 for Al 3p. A shell may have gaps between its marks, so its centre is a mean and needn't be a level. Weight in a distant band can pull a mark far out, and the centre too.", "Densities of states are of both spins, and are converged to about 5%, except beside narrow peaks and in dips. Those at the Fermi level are averaged over about 0.1 eV, so beside a steep edge they take in its tail."], "caution": "Some of these results are doubtful; see the notes after them.", "values": {"filled_shells": {"Cu 3d": {"electrons_per_atom": 9.8, "centre_eV": -3.28, "lower_mark_eV": -4.8, "upper_mark_eV": -2.0}, "Al 3p": {"electrons_per_atom": 2.8, "centre_eV": -4.32, "lower_mark_eV": -8.0, "upper_mark_eV": -0.7}}, "states_at_the_fermi_level_per_eV_per_atom": 0.26, "mean_states_per_eV_per_atom_in_ranges_from_the_fermi_level": {"−1.5 to 0 eV": 0.35, "−0.3 to 0 eV": 0.25, "0 to 0.3 eV": 0.27, "0 to 1.5 eV": 0.26}, "shares_at_the_fermi_level_percent": {"Cu 3d": 28, "Al 3p": 23, "the rest": 49}, "states_at_the_fermi_level_per_eV_per_atom_of_its_element": {"Cu 3d": 0.086, "Al 3p": 0.35}}, "structure": {"cell": {"a": 4.155, "b": 2.641, "c": 13.023}, "sites": [["Cu", "2a", 0, 0, 0], ["Cu", "2a", 0, 0, 0.3306], ["Cu", "2a", 0, 0, 0.6649], ["Cu", "2b", 0.5, 0, 0.2135], ["Cu", "2b", 0.5, 0, 0.5488], ["Al", "2b", 0.5, 0, 0.881]], "relaxed_in": "r²SCAN", "starting_structure": "a calculated one from the Alexandria database"}, "ground_state": {"method": "r²SCAN", "program": "our DFT code", "energy_above_hull_meV_per_atom": 37, "magnetic_order": "none"}, "notes_on_the_results": {"notes": ["Within 1.5 eV of the Fermi level the density of states, per eV and atom and averaged over about 0.1 eV, is highest (0.53) at the lower end of that range. Within 1.5 eV of the Fermi level it is lowest (0.22) at the upper end of that range.", "The rest of the states lies in shells that aren't named, such as most elements' outer s, or in no orbital, as between the atoms. At the Fermi level it is so large that the named shells are a poor description. Most metals' empty p shells aren't projected on, so their neighbours' counts and shares take in part of that weight.", "The remaining notes are on the crystal's structure and ground state.", "The crystal lies 37 meV per atom above another structure of this formula, one from Alexandria in space group P-62m."]}, "run_times": {"this_property": ["Our DFT code, r²SCAN single point with density of states (6 atoms, 1,764 k-points, 10,000-point k-mesh for the density of states): 27 s on 16 vCPUs (AMD EPYC)."]}}